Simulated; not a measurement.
{"formula": "Y12Co5Sn", "space_group": "Immm", "property": "relaxed structure and formation energy", "method": {"name": "r²SCAN", "program": "dft", "known_error": "On magnetic metals in our tests, it missed measured formation enthalpies by 0.08 eV per atom and volumes by 2% on average. Its competing phases and elements may have used any of our builds. Put on one zero, their energies agreed within 0.13 meV per atom in nine of ten, but about one magnetic run in fifty ended in another state."}, "notes": ["A learned potential took the relaxation's first steps, and DFT finished it. No distortion of lower symmetry was looked for, except any that an order of spins or orbitals brings, so the crystal may be unstable against one.", "The values with spin–orbit coupling rest on a further run, with no atom moved and the spins started along c. All the others leave it out.", "The hull is built from a list of measured and predicted phases of these elements, in the same method. Most of those were relaxed by a learned potential and then loosely by DFT, which in a few left the potential's cell as it was.", "In our tests the cohesive energies of 22 transition metals missed by 0.4 eV per atom on average, and a compound carries its elements' errors in proportion.", "The states at the Fermi level are averaged over about 0.1 eV.", "A label such as Y1 counts that element's sites, in the structure's order.", "The formation energy is relative to hcp Y (ferromagnetic in r²SCAN, unlike the real metal; the moments lower that metal by about 40 meV per Y atom), ferromagnetic fcc Co (lower in r²SCAN than its usual form) and grey Sn.", "Our list of phases has no other structure of this formula, so none was compared.", "r²SCAN puts the magnetic metals Cr, Fe and Co too low in energy beside many of their compounds, so one that has been made can seem unstable, most of all where that element is among its competing phases. In our tests, the formation energies of CoSb, Co₂P, Zr₂Co, HfCo₂, FeGe, FeSi and Cr₃Si lay about 0.1 to 0.2 eV per atom above measured ones, but those of Pt's alloys with Cr or Fe (CrPt₃, FePt, FePt₃ and Fe₃Pt) lay about as far below. r²SCAN puts grey tin, the reference for Sn, about 0.1 eV per atom too far below white tin, the metal (against the real difference in Mehl et al., arXiv:2010.07168). So a metal's formation energy can be about 0.1 eV too high for each Sn atom, as our fit to measured intermetallics also finds, with a wide scatter. That changes its energy above the hull only where elemental Sn is a competing phase.", "r²SCAN can give a metal moments that are too large, or that the real one lacks, and can choose the wrong order."], "structure": {"cell": {"a": 9.458, "b": 9.548, "c": 9.903}, "sites": [["Y", "8l", 0, 0.1966, 0.2126], ["Y", "8m", 0.304, 0, 0.3144], ["Y", "8n", 0.2892, 0.1835, 0], ["Co", "2a", 0, 0, 0], ["Co", "4g", 0, 0.3822, 0], ["Co", "4j", 0.5, 0, 0.1092], ["Sn", "2c", 0.5, 0.5, 0]], "relaxed_in": "r²SCAN", "before_relaxation": {"source": "a calculated one from the Alexandria database", "space_group": "Immm", "cell": {"a": 9.445, "b": 9.476, "c": 9.898}, "sites": [["Y", "8l", 0, 0.1933, 0.2081], ["Y", "8m", 0.305, 0, 0.3131], ["Y", "8n", 0.2918, 0.1862, 0], ["Co", "2a", 0, 0, 0], ["Co", "4g", 0, 0.3803, 0], ["Co", "4j", 0.5, 0, 0.1112], ["Sn", "2c", 0.5, 0.5, 0]]}}, "values": {"formation_energy_eV_per_atom": -0.206, "energy_above_hull_meV_per_atom": 0, "cohesive_energy_eV_per_atom": 4.45, "band_gap_eV": 0.0, "states_at_fermi_level_per_eV_per_atom": 0.49, "unenhanced_sommerfeld_coefficient_mJ_per_K2_per_mol_of_atoms": 1.15, "density_g_per_cm3": 5.5, "volume_Å3_per_atom": 24.84, "magnetic_order": "antiferromagnetic", "kind_of_order_is_decided_in_this_method": true, "net_moment_μB_per_formula_unit": 0.0, "formation_energy_with_spin_orbit_eV_per_atom": -0.206, "band_gap_with_spin_orbit_eV": 0.0, "states_at_fermi_level_with_spin_orbit_per_eV_per_atom": 0.49, "dimensions_of_bonding": 3, "is_polar": false, "nearest_neighbours_Å": {"Co–Co": 2.16, "Y–Co": 2.75, "Y–Sn": 3.41}, "neighbours": {"Y1": "3 Co (1 at 2.75, 1 at 2.82 and 1 at 3.39 Å, the nearest two 82° apart), 1 Sn at 3.41 Å and 9 Y at 3.45 to 3.75 Å", "Y2": "3 Co (1 at 2.75 and 2 at 2.84 Å), 1 Sn at 3.41 Å and 10 Y at 3.45 to 3.71 Å", "Y3": "4 Co (2 at 2.87, 1 at 3.25 and 1 at 3.33 Å, the nearest two 44° apart), 9 Y at 3.45 to 3.66 Å and 1 Sn at 3.62 Å", "Co1": "8 Y (4 at 2.82 and 4 at 3.25 Å)", "Co2 and Co3": "1 Co at 2.16 to 2.25 Å and 8 Y (6 at 2.75 to 2.87 and 2 at 3.33 to 3.39 Å)", "Sn": "12 Y (8 at 3.41 and 4 at 3.62 Å) [icosahedron]"}, "lowest_mixture_of_other_formulas": [{"formula": "YCo", "space_group": "R-3m", "share_of_atoms": 0.556, "formation_energy_eV_per_atom": -0.116, "structure_is_from": "the Materials Project"}, {"formula": "Y", "share_of_atoms": 0.296}, {"formula": "Y5Sn3", "space_group": "P6_3/mcm", "share_of_atoms": 0.148, "formation_energy_eV_per_atom": -0.866, "structure_is_from": "the Materials Project"}], "energy_above_that_mixture_meV_per_atom": -13}, "notes_on_the_results": {"notes": ["The relaxed crystal is itself among the listed phases, one built by analogy with a form of Dy₁₂Co₅Sn."]}, "run_times": {"relaxation_and_ground_state": ["The learned potential PET-OMat, first guess at the structure, which DFT may not use (18 atoms): 15 s on 4 vCPUs (AMD EPYC).", "r²SCAN single point, 2 runs (18 atoms): 22 s (96 k-points, light settings) and 34 s (3×3×3 k-mesh, spin-polarised) on 4 vCPUs (AMD EPYC).", "r²SCAN single point, 22 runs (spin-polarised): from 18 s (18 atoms, 96 k-points, light settings) to 85 s (36 atoms, 64 k-points, light settings) on 16 vCPUs (AMD EPYC), summing to 15 min.", "r²SCAN relaxation, 2 runs (18 atoms, 96 k-points, spin-polarised): 40 s (4 steps) and 57 s (6 steps) on 16 vCPUs (AMD EPYC).", "r²SCAN single point, 5 runs (36 atoms, spin-polarised, light settings): from 89 s (48 k-points) to 3.0 min (64 k-points) on 16 vCPUs (AMD EPYC), summing to 11 min.", "r²SCAN single point with band energies (36 atoms, 96 k-points, bands at 84 k-points, spin-polarised): 2.8 min on 16 vCPUs (AMD EPYC).", "r²SCAN single point with density of states (36 atoms, 3×3×3 k-mesh, 6×6×6 k-mesh for the density of states, spin-polarised): 75 s on 16 vCPUs (AMD EPYC).", "r²SCAN+SOC single point with density of states (36 atoms, 3×3×3 k-mesh, 6×6×6 k-mesh for the density of states): 6.0 min on 16 vCPUs (AMD EPYC).", "Together these used 10 vCPU-hours."]}}